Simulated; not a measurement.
{"material": "HfO2 with Y on 12.5% of the cation sites and compensating vacancies on 3.12% of the O sites, as a (001) film at +2% biaxial strain", "wanted": "its permittivity, stiffness and piezoelectric constants", "series": ["HfO2 with 2n Y on cation sites and n anion vacancies, in a cell of 32 formula units, as a (001) film at +2% strain: the number n changes", "Fluorite oxides with 4 Y on cation sites and 2 anion vacancies, in a cell of 32 formula units, as a (001) film at +2% strain: the host changes", "HfO2 with 4 X on cation sites and 2 anion vacancies, in a cell of 32 formula units, as a (001) film at +2% strain: the element X changes", "HfO2 with 4 Y on cation sites and 2 anion vacancies, in a cell of 32 formula units, as a (001) film: the strain changes"], "method": "Plane-wave PAW DFT in our DFT code, at 0 K, in a neutral periodic cell of 32 formula units, Hf28Y4O62, with a smooth cutoff centred at 570 eV (510 in HSE06). Structures were searched with the learned potential PET-MAD, and relaxed on the forces of r²SCAN+rVV10. The cations are in one fixed quasi-random arrangement. Vacancies and guest anions are on the lowest sites that a search of each stress-free phase found. The search for the tetragonal phase leans against forms in which Hf and Zr lose their eighth bond, so such a form can lie lower. The film is a bulk cell with no surfaces, whose plane is held at this strain from the same composition's stress-free polar phase (positive is tensile). It can stretch and shear out of that plane. The other phases are clamped to that plane, each in the lowest of the orientations that fit it best. One that wasn't found may last in an orientation that fits less well. Values in r²SCAN, PBEsol and LDA are each relaxed again in that functional, on its own lattice. Gaps are between the last filled and the first empty level on four k-points that include Γ, after a search for lower electronic states, and HSE06's are on the r²SCAN+rVV10 structures. Optical permittivities and Born charges are by perturbation theory, on k-points that our DFT code refines. The ions' harmonic response, the stiffness and the Berry phases are by finite differences on the k-point (¼, ¼, ¼).", "definitions": "Permittivities are relative and at fixed strain, stiffnesses are at fixed field, and piezoelectric constants are the proper ones. All are those of one domain, with no part from moving walls, hopping defects or a change of phase. Axes 1, 2 and 3 are x, y and z, which lie along or near each cell's a, b and c. In the polar phase a is the long axis, and c points along the polarisation as counted from the fluorite structure. The tetragonal phase has a cell like the fluorite's, and its fourfold axis is that of its largest shift, which is usually a. d33f is along the normal of the film, with the plane across it clamped. A mean is a third of the trace. Stiffnesses are the slopes of the stress in the strained state, and C13 is that of σ3. The effective polar frequency is that at which one vibration with all the Born charges' strength would give the ions' part of the permittivity. The shifts are means along axis 3, for a field or a strain along it, and linearity is tested only there. Coordinations are Hoppe's effective ones.", "known_errors": ["Mean errors of r²SCAN+rVV10 against measurements at room temperature, with marks that were set beforehand: monoclinic and polar fluorites' static permittivity, 17% on 4 values (mark 25%); bulk yttria-stabilised zirconia's static permittivity, 21% on 4 values (mark 20%) and 44% on 1 change with doping, which misses; doped tetragonal and cubic films' static permittivity, 41% on 6 values (mark 25%), which misses; yttria-stabilised zirconia's optical permittivity, 9% on 1 value (mark 10%).", "For HfO2 and its alloys alone, the sizes were off by these amounts: static permittivity −31 to +145% (8 values).", "For ZrO2 and its alloys alone, the sizes were off by these amounts: static permittivity −11 to +27% (6 values); optical permittivity +9% (1 value).", "Laboratories differ by up to about half on these permittivities. Stiffnesses, piezoelectric constants, strained films and uncompensated vacancies weren't checked against measurements.", "Against denser k-meshes, in one or two doped cells, the semilocal permittivities, stiffnesses and e33 moved by 0.2% at most, and the shears' e by under 2%, but the one k-point splits tetragonal HfO2's two equal principal values by up to 6%.", "In 16 polar cells VASP, along our DFT code's patterns of shifts, differed on average by 2.9% in the ions' part of ε33, 3.7% in e33 and 0.6% in C33.", "In 3 doped hafnias, the standard deviation between two or three quasi-random arrangements was 0 to 2% in the monoclinic phase's mean static permittivity, 1 to 5% in the polar one's, 18 to 39% in the tetragonal one's and 7 to 43% in e33.", "In 5 doped zirconias, the standard deviation between two or three quasi-random arrangements was 0 to 1% in the monoclinic phase's mean static permittivity, 1 to 10% in the polar one's, 2 to 7% in the tetragonal one's and 3 to 32% in e33."], "doubts": ["Some of these results are doubtful; see the notes after them."], "phases": {"polar orthorhombic (Pca2₁)": {"mean_static_permittivity": {"r²SCAN+rVV10": 23.6, "PBEsol": 25.2, "LDA": 23.3}, "static_permittivity_normal_to_the_film": {"r²SCAN+rVV10": 25.5, "PBEsol": 27.0, "LDA": 24.3}, "static_permittivity_11_22_33": {"r²SCAN+rVV10": [20.1, 25.1, 25.5], "PBEsol": [21.4, 27.2, 27.0], "LDA": [20.3, 25.2, 24.3]}, "mean_optical_permittivity": {"r²SCAN+rVV10": 4.57, "PBEsol": 4.96, "LDA": 4.98}, "e33_C_per_m2": {"r²SCAN+rVV10": -1.83, "PBEsol": -1.81, "LDA": -1.54}, "e31_C_per_m2": {"r²SCAN+rVV10": -2.57, "PBEsol": -2.62, "LDA": -1.25}, "e32_C_per_m2": {"r²SCAN+rVV10": -1.71, "PBEsol": -1.73, "LDA": -1.17}, "e15_C_per_m2": {"r²SCAN+rVV10": -0.42, "PBEsol": -0.43, "LDA": -0.14}, "e24_C_per_m2": {"r²SCAN+rVV10": 0.4, "PBEsol": 0.42, "LDA": 0.53}, "d33f_pm_per_V": {"r²SCAN+rVV10": -5.68, "PBEsol": -6.02, "LDA": -4.31}, "C11_C22_C33_GPa": {"r²SCAN+rVV10": [235, 340, 346], "PBEsol": [224, 323, 331], "LDA": [309, 361, 354]}, "C23_C13_C12_GPa": {"r²SCAN+rVV10": [104, 73, 68], "PBEsol": [100, 71, 64], "LDA": [119, 108, 109]}, "C44_C55_C66_GPa": {"r²SCAN+rVV10": [77, 53, 93], "PBEsol": [72, 48, 87], "LDA": [77, 65, 97]}, "gap_eV": {"r²SCAN+rVV10": 4.23, "PBEsol": 3.8, "LDA": 3.75, "HSE06": 5.36}, "lattice_constants_A": {"r²SCAN+rVV10": [5.349, 5.158, 5.049], "PBEsol": [5.344, 5.156, 5.045], "LDA": [5.291, 5.117, 4.996]}, "no_value": {"r²SCAN": "It distorted past our own limits for counting it as that phase, or changed its variant. It ended 0.27 Å rms from the pure polar phase, with 4 atoms over 0.7 Å from its sites, and 25% of the way to the monoclinic phase."}, "what_explains_them_in_r²SCAN+rVV10": {"angles_deg": [89.4, 90.5, 90.0], "volume_per_cation_site_A3": 34.82, "density_g_per_cm3": 9.456, "by_element": {"Y": {"coordination": 6.7, "bond_A": 2.303, "bader_charge_e": 2.25, "mean_born_charge_e": 3.93, "shift_against_O_pm_per_MV_per_cm": 0.98, "shift_against_O_pm_per_percent_of_strain": -1.75}, "Hf": {"coordination": 6.4, "bond_A": 2.134, "bader_charge_e": 2.72, "mean_born_charge_e": 5.12, "shift_against_O_pm_per_MV_per_cm": 0.95, "shift_against_O_pm_per_percent_of_strain": -1.21}, "O": {"coordination": 3.3, "bond_A": 2.148, "bader_charge_e": -1.38, "mean_born_charge_e": -2.57}}, "mean_stress_in_the_plane_GPa": 7.8, "anions'_mean_polar_shift_A": 0.232, "vacancies'_and_guest_anions'_sites": [{"what": "anion vacancy", "bonded_sites": ["Hf", "Hf", "Y"], "nearest_dopant_A": 2.1, "nearest_vacancy_A": 5.9}, {"what": "anion vacancy", "bonded_sites": ["Hf", "Hf", "Hf"], "nearest_dopant_A": 3.4, "nearest_vacancy_A": 5.9}], "effective_polar_frequency_per_cm": 274, "ions'_part_of_the_permittivity_33": {"linear": 21.0, "between fields of ±1 MV/cm": 21.1}, "with_the_ions_clamped": {"e33_C_per_m2": 0.46, "C33_GPa": 409}, "ions'_part_of_e33_C_per_m2": {"linear": -2.29, "between strains of ±0.5%": -2.31}}}, "tetragonal (P4₂/nmc)": {"orientation": "It has its fourfold axis in the film's plane.", "mean_static_permittivity": {"r²SCAN+rVV10": 22.6, "r²SCAN": 23.0, "PBEsol": 23.5, "LDA": 22.4}, "static_permittivity_normal_to_the_film": {"r²SCAN+rVV10": 24.0, "r²SCAN": 24.4, "PBEsol": 24.6, "LDA": 23.4}, "static_permittivity's_principal_values": {"r²SCAN+rVV10": [18.1, 23.3, 26.4], "r²SCAN": [18.3, 23.9, 26.7], "PBEsol": [19.2, 24.1, 27.2], "LDA": [18.5, 22.6, 25.9]}, "mean_optical_permittivity": {"r²SCAN+rVV10": 4.51, "r²SCAN": 4.48, "PBEsol": 4.88, "LDA": 4.91}, "gap_eV": {"r²SCAN+rVV10": 4.69, "r²SCAN": 4.72, "PBEsol": 4.17, "LDA": 4.13, "HSE06": 5.85}, "lattice_constants_A": {"r²SCAN+rVV10": [5.349, 5.158, 5.074], "r²SCAN": [5.367, 5.17, 5.092], "PBEsol": [5.344, 5.156, 5.076], "LDA": [5.291, 5.117, 5.028]}, "share_of_Hf_and_Zr_with_eight_bonds_of_those_that_vacancies_allow": {"r²SCAN+rVV10": 0.0, "r²SCAN": 0.0, "PBEsol": 0.0, "LDA": 0.0}, "what_explains_them_in_r²SCAN+rVV10": {"angles_deg": [90.1, 92.8, 90.0], "volume_per_cation_site_A3": 34.95, "density_g_per_cm3": 9.42, "by_element": {"Y": {"coordination": 6.7, "bond_A": 2.307, "bader_charge_e": 2.25, "mean_born_charge_e": 3.88, "shift_against_O_pm_per_MV_per_cm": 0.9}, "Hf": {"coordination": 6.4, "bond_A": 2.131, "bader_charge_e": 2.72, "mean_born_charge_e": 5.08, "shift_against_O_pm_per_MV_per_cm": 0.83}, "O": {"coordination": 3.3, "bond_A": 2.148, "bader_charge_e": -1.38, "mean_born_charge_e": -2.54}}, "mean_stress_in_the_plane_GPa": 6.8, "anions'_mean_tetragonal_shift_along_a_b_c_A": [0.25, 0.08, 0.04], "vacancies'_and_guest_anions'_sites": [{"what": "anion vacancy", "bonded_sites": ["Hf", "Hf", "Hf", "Hf"], "nearest_dopant_A": 4.2, "nearest_vacancy_A": 6.5}, {"what": "anion vacancy", "bonded_sites": ["Hf", "Hf", "Hf", "Hf"], "nearest_dopant_A": 4.4, "nearest_vacancy_A": 6.5}], "effective_polar_frequency_per_cm": 278, "ions'_part_of_the_permittivity_33": {"linear": 19.5, "between fields of ±1 MV/cm": 19.6}}}, "monoclinic (P2₁/c)": {"orientation": "It has its long axis (when stress-free) in the film's plane and its twofold axis in the film's plane.", "mean_static_permittivity": {"r²SCAN+rVV10": 17.1, "r²SCAN": 17.5, "PBEsol": 18.0, "LDA": 17.1}, "static_permittivity_normal_to_the_film": {"r²SCAN+rVV10": 19.0, "r²SCAN": 19.4, "PBEsol": 20.1, "LDA": 19.2}, "static_permittivity's_principal_values": {"r²SCAN+rVV10": [15.0, 17.3, 19.0], "r²SCAN": [15.3, 17.7, 19.5], "PBEsol": [15.7, 18.1, 20.1], "LDA": [15.0, 17.3, 19.2]}, "mean_optical_permittivity": {"r²SCAN+rVV10": 4.44, "r²SCAN": 4.41, "PBEsol": 4.8, "LDA": 4.82}, "gap_eV": {"r²SCAN+rVV10": 4.17, "r²SCAN": 4.22, "PBEsol": 3.68, "LDA": 3.64, "HSE06": 5.28}, "lattice_constants_A": {"r²SCAN+rVV10": [5.349, 5.158, 5.15], "r²SCAN": [5.367, 5.17, 5.167], "PBEsol": [5.344, 5.156, 5.154], "LDA": [5.291, 5.117, 5.11]}, "what_explains_them_in_r²SCAN+rVV10": {"angles_deg": [89.9, 99.2, 90.0], "volume_per_cation_site_A3": 35.07, "density_g_per_cm3": 9.39, "by_element": {"Y": {"coordination": 6.5, "bond_A": 2.27, "bader_charge_e": 2.24, "mean_born_charge_e": 3.91, "shift_against_O_pm_per_MV_per_cm": 0.62}, "Hf": {"coordination": 6.5, "bond_A": 2.12, "bader_charge_e": 2.71, "mean_born_charge_e": 5.07, "shift_against_O_pm_per_MV_per_cm": 0.57}, "O": {"coordination": 3.4, "bond_A": 2.133, "bader_charge_e": -1.37, "mean_born_charge_e": -2.54}}, "mean_stress_in_the_plane_GPa": 0.2, "vacancies'_and_guest_anions'_sites": [{"what": "anion vacancy", "bonded_sites": ["Hf", "Hf", "Y"], "nearest_dopant_A": 2.1, "nearest_vacancy_A": 5.5}, {"what": "anion vacancy", "bonded_sites": ["Hf", "Hf", "Hf"], "nearest_dopant_A": 3.6, "nearest_vacancy_A": 5.5}], "effective_polar_frequency_per_cm": 335, "ions'_part_of_the_permittivity_33": {"linear": 14.5, "between fields of ±1 MV/cm": 14.5}}}}, "r²SCAN+rVV10_structure_of_the_polar_phase": {"cell_A": [[10.698, 0.0, 0.0], [0.0, 10.316, 0.0], [-0.092, 0.104, 10.097]], "fractional_positions": {"Y": "0.9891 0.9970 0.9994; 0.7636 0.4822 0.7312; 0.4948 0.4873 0.5024; 0.5136 0.2550 0.2498", "Hf": "0.9832 0.9902 0.5038; 0.0147 0.7554 0.7530; 0.0209 0.7541 0.2453; 0.9811 0.4930 0.9964; 0.9902 0.4952 0.4935; 0.0167 0.2572 0.7509; 0.0209 0.2617 0.2504; 0.7655 0.9931 0.7489; 0.7675 0.9977 0.2559; 0.7427 0.7722 0.0213; 0.7341 0.7570 0.4997; 0.7677 0.4923 0.2477; 0.7353 0.2597 0.9988; 0.7575 0.2566 0.4848; 0.4834 0.9944 0.0003; 0.4702 0.9697 0.4864; 0.4985 0.7656 0.7497; 0.5127 0.7498 0.2415; 0.4830 0.4948 0.0070; 0.5079 0.2626 0.7699; 0.2596 0.9960 0.7500; 0.2627 0.9947 0.2473; 0.2340 0.7567 0.9977; 0.2261 0.7531 0.5031; 0.2665 0.4917 0.7494; 0.2676 0.4910 0.2536; 0.2317 0.2650 0.0069; 0.2370 0.2580 0.5042", "O": "0.8543 0.8530 0.8774; 0.8820 0.8523 0.6290; 0.8561 0.8662 0.3836; 0.8812 0.8556 0.1374; 0.9236 0.5966 0.8222; 0.8246 0.5884 0.5468; 0.9364 0.5917 0.3127; 0.8158 0.5958 0.0651; 0.8690 0.3475 0.8737; 0.8961 0.3557 0.6158; 0.8762 0.3600 0.3678; 0.8875 0.3634 0.1232; 0.9273 0.0930 0.8106; 0.8156 0.0886 0.5759; 0.9278 0.1026 0.3341; 0.8153 0.1045 0.0899; 0.6113 0.8625 0.8798; 0.6212 0.9088 0.6246; 0.6004 0.8678 0.3801; 0.6369 0.9016 0.1314; 0.6054 0.6474 0.6305; 0.6826 0.6546 0.3245; 0.5754 0.6598 0.0693; 0.6088 0.3976 0.8735; 0.6324 0.3259 0.6206; 0.6396 0.3905 0.3739; 0.6394 0.3964 0.1188; 0.6756 0.1485 0.8251; 0.6692 0.1327 0.3562; 0.5687 0.1588 0.0585; 0.3577 0.8636 0.8741; 0.3755 0.8512 0.6230; 0.3528 0.8514 0.3757; 0.3900 0.8602 0.1239; 0.4365 0.5985 0.8324; 0.3218 0.5987 0.5830; 0.4319 0.5920 0.3165; 0.3214 0.5990 0.0770; 0.3646 0.3621 0.8808; 0.3840 0.3488 0.6363; 0.3604 0.3582 0.3813; 0.3769 0.3655 0.1248; 0.4314 0.0882 0.8215; 0.3335 0.0943 0.5761; 0.4256 0.0766 0.3256; 0.3213 0.0954 0.0744; 0.1162 0.8850 0.8690; 0.1336 0.8938 0.6226; 0.1048 0.8902 0.3744; 0.1443 0.8831 0.1274; 0.1810 0.6523 0.8237; 0.0669 0.6572 0.5770; 0.1797 0.6529 0.3293; 0.0666 0.6598 0.0681; 0.1140 0.3917 0.8765; 0.1404 0.3929 0.6262; 0.1184 0.3901 0.3765; 0.1345 0.4018 0.1270; 0.1807 0.1559 0.8303; 0.0743 0.1535 0.5775; 0.1826 0.1556 0.3282; 0.0770 0.1684 0.0831"}}, "notes_on_the_results": {"doubts": ["In every method the tetragonal cell has distorted with the cell's own period, and only 0% of the Hf and Zr that could have eight bonds keep them. That can halve its permittivity."]}, "run_times": ["one phase's search with PET-MAD, and its r²SCAN+rVV10 relaxations in our DFT code, 3 runs (94 atoms): 1,066 to 1,619 s each on 4 vCPUs (AMD EPYC).", "one phase's search with PET-MAD, and its r²SCAN+rVV10 relaxations in our DFT code, 3 runs (94 atoms): 1,930 to 3,077 s each on 8 vCPUs (AMD EPYC).", "one phase's r²SCAN+rVV10 relaxations in our DFT code as a clamped film, with starts and steps from PET-MAD, 3 runs (94 atoms): 268 to 408 s each on 8 vCPUs (AMD EPYC).", "r²SCAN+rVV10 relaxations and responses to fields and strains, for 3 phases, in our DFT code (94 atoms): 8,240 s on 16 vCPUs (Intel Xeon).", "the phases relaxed again in r²SCAN, in our DFT code, with steps from PET-MAD (94 atoms): 445 s on 8 vCPUs (Intel Xeon).", "r²SCAN relaxations and responses to fields and strains, for 2 phases, in our DFT code (94 atoms): 1,363 s on 16 vCPUs (Intel Xeon 6975P-C).", "the phases relaxed again in PBEsol, in our DFT code, with steps from PET-MAD (94 atoms): 277 s on 8 vCPUs (Intel Xeon).", "PBEsol relaxations and responses to fields and strains, for 3 phases, in our DFT code (94 atoms): 1,934 s on 16 vCPUs (AMD EPYC).", "the phases relaxed again in LDA, in our DFT code, with steps from PET-MAD (94 atoms): 319 s on 8 vCPUs (Intel Xeon).", "LDA relaxations and responses to fields and strains, for 3 phases, in our DFT code (94 atoms): 1,670 s on 16 vCPUs (Intel Xeon).", "HSE06 single points in our DFT code, with a search for lower electronic states (94 atoms): 30 s on one H100."]}